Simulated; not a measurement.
{"formula": "Nb", "space_group": "Im-3m", "property": "the elastic constants, and the bulk, shear and Young's moduli", "method": {"name": "small strains, starting from the crystal as relaxed in r²SCAN", "program": "our DFT code", "run_in": "r²SCAN", "as_run": ["Our DFT code strained the relaxed crystal, in r²SCAN."], "in_general": "The cell is strained slightly along each independent direction, its atoms are relaxed, and the elastic constants are read from the stresses, in the ground state's own method and magnetic order. The moduli are Hill's means for a dense polycrystal at 0 K. They say how a perfect crystal gives at first, and nothing of when it yields or breaks. Our DFT code, VASP or ABINIT gives the forces and stresses, and our own scripts fit the constants to them. Outside our DFT code they also relax the atoms, and they correct VASP's stress for its cutoff."}, "notes": ["Our DFT code strained the relaxed crystal, in r²SCAN."], "caution": "Some of these results are doubtful; see the notes after them.", "structure": {"cell": {"a": 3.302}, "sites": [["Nb", "2a", 0, 0, 0]], "relaxed_in": "r²SCAN", "starting_structure": "a measured one from the Crystallography Open Database"}, "values": {"bulk_modulus_in_GPa": 176, "shear_modulus_in_GPa": 24, "Young's_modulus_in_GPa": 69}, "notes_on_the_results": {"notes": ["Elastic constants in GPa (atoms relaxed under strains of about 2%): C₁₁ = 253, C₁₂ = 138, C₄₄ = 12.1.", "A polycrystal, by Hill's mean: bulk modulus 176 GPa, shear modulus 23.9 GPa, Young's modulus 68.7 GPa, Poisson's ratio 0.44. The crystal is so anisotropic that the mean is only a rough guide, since Reuss's and Voigt's bounds put the shear modulus between 17.6 and 30.3 GPa."]}, "run_times": {"this_calculation": ["Our DFT code, r²SCAN relaxation in a fixed cell for the elastic constants, 2 runs (1 atom, 28×28×28 k-mesh, 1 step): 13 to 15 s each on 4 vCPUs."]}}